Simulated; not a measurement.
{"formula": "Ho5PdSb2", "space_group": "Pnma", "property": "magnetic ground state among collinear orders", "method": {"name": "r²SCAN+rVV10", "program": "our DFT code", "known_error": "On metals with no moment on V to Ni or in an f shell in our tests, it told rightly whether a magnet has a net moment or is an antiferromagnet in 4 of 7, gave moments to 7 of 18 that have no magnetic order, and made weak magnets' moments several times too large. Its competing phases and elements may have used any of our builds. Put on one zero, their energies agreed within 0.13 meV per atom in nine of ten, but about one magnetic run in fifty ended in another state."}, "notes": ["The moments are spins alone, and a site's is that within a sphere whose radius is about 0.4 of its atom's shortest bond.", "A label such as Ho1 counts that element's sites, in the structure's order.", "The values with spin–orbit coupling rest on a further run, with no atom moved and the spins started along c. All the others leave it out. That run, and the one without it on the same k-points, are VASP's in r²SCAN, since our DFT code can't add it with our PAW files that hold 4f electrons in the core. VASP's hold them there too.", "The polarisation is averaged over about 0.1 eV.", "Ho is calculated as trivalent, with its 4f electrons held in the core, so their moment and levels are left out. Its PAW file is pslibrary's, regenerated with an added f projector that was set by agreement with VASP.", "The ground state's values with spin–orbit coupling are our DFT code's without it, plus the changes that VASP finds in r²SCAN, since our DFT code can't add it with our PAW files that hold 4f electrons in the core."], "caution": "Some of these results are doubtful; see the notes after them.", "values": {"magnetic_order_without_4f_moments": "ferromagnetic", "kind_of_order_is_decided_in_this_method": false, "net_moment_without_4f_moments_μB_per_formula_unit": 0.91, "magnetisation_without_4f_moments_T": 0.051, "site_moments_without_4f_moments_μB": {"Ho1": 0.08, "Ho3": 0.05, "Ho4": 0.06, "Pd": 0.03}, "spin_polarisation_at_fermi_level_percent_without_4f_moments": 6, "with_spin_orbit": {"net_spin_moment_without_4f_moments_μB_per_formula_unit": 0.89}, "without_it_on_the_same_k_points": {"net_spin_moment_without_4f_moments_μB_per_formula_unit": 0.94}, "list_of_orders": [{"order": "parallel spins", "energy_meV_per_magnetic_atom": 0}, {"order": "no moments", "energy_meV_per_magnetic_atom": 6.1}]}, "structure": {"cell": {"a": 12.052, "b": 8.787, "c": 7.898}, "sites": [["Ho", "4c", 0.0005, 0.25, 0.0402], ["Ho", "4c", 0.2129, 0.25, 0.3335], ["Ho", "4c", 0.3013, 0.25, 0.8618], ["Ho", "8d", 0.0689, 0.0453, 0.6826], ["Pd", "4c", 0.4851, 0.25, 0.0816], ["Sb", "8d", 0.1735, 0.5072, 0.0642]], "relaxed_in": "r²SCAN+rVV10", "starting_structure": "a calculated one from the Materials Project"}, "ground_state": {"method": "r²SCAN+rVV10", "program": "our DFT code", "energy_above_hull_meV_per_atom": 0}, "notes_on_the_results": {"notes": ["By their coarse meshes of k-points, the list's energies can be several meV off.", "Its only moments lie outside the 4f shells of Ho. The real crystal's order would be set by the 4f moments, which are left out.", "The magnetic order is undecided, since a rougher run with opposed spins, which are slight within the atomic spheres, ended near or below parallel spins and wasn't followed up. The values are for the lowest of the other states. DFT often gives a metal weak moments, outside its 4f shells, that the real one lacks, so this one's may not be real. In the real crystal, ordered 4f spins can induce such weak moments, and set their order.", "No state is clearly lower than this one, of those found from nine collinear starts. The list's distances and energies, per magnetic atom, are from rougher runs with fewer k-points, on the structure relaxed from parallel spins. With the two compared states relaxed and with the full k-points, the best other state lies 4.9 meV per magnetic atom higher. Most of the moment lies outside the spheres of the atoms that count as magnetic, so these energies aren't couplings between those atoms' spins. One rougher run, whose opposed spins are slight within the atomic spheres, ended 2.2 meV per magnetic atom above parallel spins, and isn't counted among the other states. So parallel spins may lead by less or not at all. The atoms that count as magnetic here are 4/5 of the Ho."]}}